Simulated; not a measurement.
{"material": "VAu₂ on α-Ga₂O₃(0001)", "family": "contacts to zinc oxide and gallium oxide", "design": {"semiconductor": "alpha-Ga2O3", "face": "(0001)", "contact": "VAu2"}, "method": "Our DFT code. The contact is strained by up to 7% to fit the semiconductor's face, in up to eight orientations. For each, the learned potential PET-MAD searches where the two crystals end and how their outer atoms lie. Cells are ranked by its interface energy plus its energy for straining 1 nm of the contact. The lowest four, of those within 0.4 J/m² of the lowest, are relaxed in r²SCAN with PAW at 480 eV. Each alternates semiconductor and contact, with no vacuum and two interfaces, which are searched separately. Unless the face is polar, its barrier is the mean of the two. The electrostatic potential in the semiconductor's middle places the bulk's HSE06 band edges against r²SCAN's Fermi level, and the result is the mean over the cells. A cell's k-mesh is shifted to leave out the zone's centre and its other high-symmetry points, so that r²SCAN's narrow gap holds the Fermi level back less. VASP supplied the edges' small steps from the k-mesh to the true extrema, and the valence edge's rise by spin–orbit coupling.", "check_against_measurements": {"summary": "This method failed its comparison with measurements on such contacts. Against published electron barriers of 28 contacts on ZnO and β-Ga₂O₃, it was 0.57 eV off (root mean square), and 0.28 eV too low on average. The difference between two contacts was 0.75 eV off, which is worse than the 0.25 eV of predicting none, as it makes barriers vary with the metal far more than measured ones do. Compounds and interface energies are unchecked. That comparison came before the search was made to favour stoichiometric faces, and a rerun of most of its cases was still worse than predicting none. The calculated gaps of ZnO and β-Ga₂O₃ are only 2.50 and 4.19 eV, against a measured 3.35 (as quoted in Allen's thesis, University of Canterbury, 2008) and 4.88 (as quoted by Mock et al., Physical Review B 96, 245205, 2017), so hole barriers are probably too low. So these values are this method's, and aren't known to be a real contact's.", "properties": {}}, "no_result": "1 of its 1 cells gave no result, as their electrons didn't reach self-consistency, their distances or energies were impossible, or their runs were lost.", "run_times": ["structure search with the learned potential PET-MAD (146 atoms): 788 s on 16 vCPUs (AMD EPYC).", "r²SCAN relaxation in our DFT code (146 atoms): 589 s on 16 vCPUs (AMD EPYC)."]}